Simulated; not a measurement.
{"formula": "YbNi4P2", "space_group": "P4_2/mnm", "property": "optical response and colour of a metal", "method": {"name": "r²SCAN", "program": "dft", "known_error": "In our tests on 21 metals, its reflectance near 633 nm missed the measured one by 4 percentage points in the median, but by 19 to 28 in copper, TiN and AuAl₂, and in an earlier test by 38 in VN."}, "notes": ["The spectrum is that of independent particles, without local fields or spin–orbit coupling. The free electrons' damping isn't calculated, but taken as 0.1 eV. The transitions between bands are smeared by 0.1 eV, and their lifetimes, which would smooth peaks and dips, are left out.", "A reflectance is a flat surface's at normal incidence, and the colour is that of its mirror reflection in daylight. They and ε are means over polarisations. The film is free-standing and has that mean ε, and the sunlight is AM1.5G. The sphere is far smaller than the wavelength, and a value for a range is a mean over photon energy.", "Correlation, which makes the electrons of a narrow f band heavier, is left out, so the real plasma energies are probably lower. r²SCAN misplaces the f levels of Yb, so the transitions from or to them are unreliable.", "The lowest plasmon is taken as the first energy at which ε₁ rises through zero with an ε₂ under 2, or under 5 if that zero is sharp. The strongest peak of energy loss can lie far higher. Over 8 eV ε₁ often grazes zero, so the plasmon can be many eV wide, and another zero could have counted. Its energy hasn't been tested against measurement.", "The remaining notes are on the crystal's structure and ground state.", "r²SCAN binds trivalent Yb too weakly, by about 0.6 eV for each Yb atom beyond its usual error, and divalent YbCl₂ by 0.4, in our tests against measurement. It also puts Yb's filled 4f levels too high, which narrows the gap of a compound of divalent Yb or closes it."], "caution": "The crystal's structure or ground state is in some doubt; see the notes after the results.", "values": {"unscreened_plasma_energy_of_free_electrons_eV": 3.05, "least_unscreened_plasma_energy_over_polarisations_eV": 2.79, "polarisation_of_plasmon_and_onset": "along c", "lowest_plasmon_eV": 18.32, "interband_onset_eV": null, "reflectance_percent": {"450 nm": 45, "550 nm": 51, "633 nm": 54, "650 nm": 55}, "permittivity_at_633_nm": {"ε1": -3.9, "ε2": 14}, "interband_ε2": {"0.5 eV": 117, "0.75 eV": 53, "1 eV": 30, "1.25 eV": 24, "1.5 eV": 21, "2 eV": 14, "3 eV": 8.0, "5 eV": 6.3}, "plasmonic_quality_−ε1/ε2_at_633_nm": 0.27, "colour_CIELAB": {"L*": 77, "a*": 0, "b*": 6, "C*": 6}, "sunlight_absorbed_by_an_opaque_piece_percent": 40, "daylight_through_a_10_nm_film_percent": 33, "width_of_hyperbolic_range_eV": 0.0, "absorption_of_a_small_sphere_in_water_um2_per_um3": {"400 to 700 nm": 24, "700 to 1350 nm": 6.1}, "mean_interband_ε2_from_800_to_2500_nm": 42}, "structure": {"cell": {"a": 7.039, "c": 3.541}, "sites": [["Yb", "2a", 0, 0, 0], ["Ni", "8i", 0.1644, 0.5831, 0], ["P", "4f", 0.2784, 0.2784, 0]], "relaxed_in": "r²SCAN", "starting_structure": "a measured one from the Crystallography Open Database"}, "ground_state": {"method": "r²SCAN", "program": "dft", "energy_above_hull_meV_per_atom": 0, "magnetic_order": "none"}, "notes_on_the_results": {"notes": ["The free electrons' plasma energy is 3.05 eV (2.8 across c and 3.5 along c). The plasmon is given for light polarised along c, where the crystal conducts best. That polarisation's ε₁ first rises through zero at 3.02 eV, but with an ε₂ of 7.7 that is too damped to count as a plasmon. The lowest zero that is sharp, or has little loss, is the plasmon at 18.32 eV.", "For light polarised along c, the ε₂ of the transitions between bands is already over 1 at 0.3 eV, the lowest energy that is looked at, so no onset is given. A clear window, in which it stays under 1 just above the plasmon, is looked for only where the plasmon lies under 5 eV.", "At 633 nm, depending on the polarisation, it reflects 54% across c and 56% along c, a contrast of 2 points.", "The absorption of a small sphere of it in water has no strong, clear peak between 0.5 and 5 eV. The sphere's plasmon needs ε₁ near −3.5 and a small ε₂.", "From 7.57 eV to 7.68 eV, ε₁ is negative for one polarisation and positive for another, and that is the widest of several such stretches. But to count as hyperbolic it has to be larger in size than ε₂ in both, and no such range is 0.05 eV wide. Within that stretch it comes nearest at 7.60 eV, where ε is 1.2 + 6.2i across c and −0.04 + 6.1i along c.", "The remaining notes are on the crystal's structure and ground state.", "Spin–orbit coupling takes the ground state's density of states at the Fermi level from 0.82 to 1.04 per eV per atom. So large a change may come from a sharp peak, and is then unreliable."]}, "run_times": {"this_property": ["r²SCAN single point with independent-particle optics (14 atoms, 350 k-points, 106 empty bands): 40 min on 4 vCPUs (AMD EPYC)."]}}